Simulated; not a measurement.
{"formula": "CaIn2F8", "space_group": "C2/m", "property": "phonon spectrum", "method": {"name": "harmonic phonons by finite displacements in r²SCAN", "program": "The DFT code for the forces and phonopy 4.13 for the interpolation, with our own scripts for the force constants and sums", "known_error": "In our tests of r²SCAN on insulators without moments, the highest optical frequency at Γ, without any longitudinal shift, was typically 1.3% from the measured one (91 crystals) and the entropy at 298 K 1.2% (62), with nine in ten within about 6 and 4%, but one soft polar mode was 30% too low."}, "notes": ["The force constants are from frozen waves at 6 distinct wavevectors, on a superlattice that is at least 11 Å across.", "The LO–TO splitting is from Born charges and ε∞ found by perturbation theory with r²SCAN.", "The optical frequencies at Γ are without the shift of the longitudinal modes.", "The sums over the modes are given whether or not the crystal survives to each temperature, and leave out anharmonicity and thermal expansion.", "An instability between the calculated wavevectors could be missed, as could a weak one to a uniform strain.", "The Debye temperature is that of a Debye spectrum with the same mean frequency, and can lie far from the usual one, which rests on the sound waves.", "The dispersion's lines are in the reciprocal axes of the conventional cell, and run from Γ up to the wave that doubles the primitive cell. A point with * is interpolated, which is least sure for the lowest branches, and can make a real mode imaginary. At ζ = 0 the longitudinal modes have their shift for that direction.", "Wavevectors q are in the reciprocal axes of the conventional cell.", "The remaining notes are on the crystal's structure and ground state.", "The gap of a halide in r²SCAN is typically 25 to 35% too narrow, by our tests."], "values": {"has_imaginary_modes": false, "highest_frequency_cm-1": 627, "optical_frequencies_at_gamma_cm-1": [67, 75, 85, 111, 127, 132, 135, 180, 192, 194, 199, 207, 229, 234, 249, 276, 286, 294, 299, 303, 331, 361, 373, 405, 419, 422, 451, 469, 552, 568], "highest_longitudinal_frequency_at_gamma_cm-1": 627, "frequencies_at_zone_boundary_cm-1": {"q = (1, 0, 1/2)": [31, 45, 78, 93, 116, 118, 119, 129, 137, 141, 145, 176, 184, 184, 208, 219, 238, 275, 279, 301, 319, 337, 338, 348, 356, 375, 413, 418, 432, 447, 477, 560, 570], "q = (0, 0, 1/2)": [38, 60, 78, 81, 88, 94, 102, 109, 115, 149, 162, 169, 187, 194, 214, 234, 245, 258, 286, 298, 301, 302, 310, 345, 359, 407, 407, 418, 420, 458, 479, 576, 578], "q = (1/2, 1/2, 1/2)": [38, 57, 82, 86, 104, 117, 121, 136, 145, 148, 154, 167, 180, 181, 199, 223, 248, 264, 279, 286, 300, 315, 317, 356, 362, 385, 403, 440, 445, 456, 468, 555, 581], "q = (1/2, 1/2, 0)": [52, 58, 80, 92, 106, 115, 129, 132, 135, 154, 159, 166, 180, 187, 209, 230, 241, 264, 276, 284, 303, 307, 316, 352, 372, 372, 412, 440, 444, 445, 487, 564, 570], "q = (1, 0, 0)": [65, 69, 90, 92, 102, 102, 112, 122, 144, 147, 153, 176, 181, 191, 207, 236, 252, 254, 277, 292, 318, 333, 343, 355, 355, 375, 413, 417, 425, 465, 472, 558, 575]}, "dispersion_cm-1": {"(ζ, 0, 0)": {"ζ = 0": [0, 0, 0, 67, 75, 85, 111, 127, 135, 141, 180, 192, 194, 207, 219, 229, 234, 249, 286, 286, 294, 299, 320, 361, 366, 388, 405, 419, 422, 451, 494, 568, 593], "ζ = 1/2*": [46, 60, 78, 83, 91, 100, 114, 122, 132, 144, 160, 164, 193, 197, 218, 234, 249, 251, 279, 293, 307, 313, 323, 357, 373, 384, 398, 419, 424, 454, 489, 562, 585], "ζ = 1": [65, 69, 90, 92, 102, 102, 112, 122, 144, 147, 153, 176, 181, 191, 207, 236, 252, 254, 277, 292, 318, 333, 343, 355, 355, 375, 413, 417, 425, 465, 472, 558, 575]}, "(0, ζ, 0)": {"ζ = 0": [0, 0, 0, 72, 75, 85, 111, 132, 135, 159, 192, 194, 199, 207, 217, 229, 234, 249, 276, 291, 294, 299, 303, 331, 373, 405, 419, 422, 451, 469, 477, 552, 568], "ζ = 1/2*": [42, 64, 73, 86, 94, 119, 129, 131, 141, 149, 158, 174, 176, 204, 214, 222, 248, 255, 273, 291, 302, 304, 322, 339, 373, 379, 409, 439, 443, 462, 482, 552, 571], "ζ = 1": [65, 69, 90, 92, 102, 102, 112, 122, 144, 147, 153, 176, 181, 191, 207, 236, 252, 254, 277, 292, 318, 333, 343, 355, 355, 375, 413, 417, 425, 465, 472, 558, 575]}, "(0, 0, ζ)": {"ζ = 0": [0, 0, 0, 67, 75, 85, 111, 127, 135, 151, 180, 192, 194, 203, 207, 229, 234, 258, 277, 286, 294, 299, 318, 347, 361, 405, 418, 419, 422, 451, 479, 568, 588], "ζ = 1/4*": [29, 48, 59, 62, 80, 84, 112, 121, 125, 149, 167, 184, 194, 199, 209, 225, 244, 259, 285, 286, 297, 300, 318, 346, 360, 406, 412, 419, 422, 455, 479, 570, 585], "ζ = 1/2": [38, 60, 78, 81, 88, 94, 102, 109, 115, 149, 162, 169, 187, 194, 214, 234, 245, 258, 286, 298, 301, 302, 310, 345, 359, 407, 407, 418, 420, 458, 479, 576, 578]}}, "density_of_states": {"bin_width_cm-1": 40, "percent_of_modes": [1, 8, 11, 11, 11, 7, 7, 11, 6, 5, 8, 6, 1, 2, 4, 0]}, "mean_frequency_cm-1": 261, "mean_frequency_by_element_cm-1": {"Ca": 229, "In": 180, "F": 285}, "debye_temperature_of_the_mean_frequency_K": 500, "widest_gap_cm-1": 57, "branch_groups": [{"branches": 31, "range_cm-1": [0, 495], "kinetic_energy_percent": {"F": 72, "In": 19}}, {"branches": 2, "range_cm-1": [552, 627], "kinetic_energy_percent": {"F": 90}}], "zero_point_energy_meV_per_atom": 48.5, "vibrational_free_energy_meV_per_atom": {"50 K": 48, "100 K": 45, "200 K": 32, "298 K": 9, "600 K": -99, "1000 K": -301}, "vibrational_entropy_J_per_K_mol_atoms": {"50 K": 2.5, "100 K": 7.8, "200 K": 18.0, "298 K": 26.0, "600 K": 42.0, "1000 K": 54.4}, "isochoric_heat_capacity_J_per_K_mol_atoms": {"50 K": 4.8, "100 K": 11.0, "200 K": 18.3, "298 K": 21.4, "600 K": 23.9, "1000 K": 24.6}, "isochoric_specific_heat_at_298_K_J_per_g_K": 0.557, "mean_on_site_force_constant_N_per_m": {"Ca": 150, "In": 319, "F": 115}, "rms_displacement_along_one_axis_at_298_K_Å": {"Ca": 0.1, "In": 0.089, "F": 0.134}, "rms_displacement_along_one_axis_at_0_K_Å": {"Ca": 0.05, "In": 0.036, "F": 0.068}, "rms_displacement_by_axis_at_298_K_Å": {"Ca": {"a": 0.092, "b": 0.115, "c": 0.091}, "In": {"a": 0.08, "b": 0.079, "c": 0.104}, "F": {"a": 0.126, "b": 0.139, "c": 0.137}}}, "structure": {"cell": {"a": 8.886, "b": 6.689, "c": 5.512, "beta": 103.21}, "sites": [["Ca", "2a", 0, 0, 0], ["In", "4i", 0.3192, 0, 0.5561], ["F", "4i", 0.1883, 0, 0.811], ["F", "4i", 0.438, 0, 0.2683], ["F", "8j", 0.1433, 0.1921, 0.3206]], "relaxed_in": "r²SCAN", "starting_structure": "a calculated one from the Alexandria database"}, "ground_state": {"method": "r²SCAN", "program": "dft", "energy_above_hull_meV_per_atom": 33, "magnetic_order": "none"}, "notes_on_the_results": {"notes": ["The zone's boundary is listed only where a wave doubles the cell. The softest mode there has 61% of its kinetic energy on In, 27% on F and 12% on Ca."]}, "run_times": {"this_property": ["r²SCAN single point, 92 runs: from 9 s (11 atoms, 4×4×4 k-mesh) to 24 s (22 atoms, 32 k-points) on 4 vCPUs (AMD EPYC), summing to 27 min.", "r²SCAN DFPT permittivity and Born charges with their ground state (11 atoms, 60 k-points, further k-points of its own for the field's response): 11 s on 16 vCPUs (AMD EPYC).", "phonopy, phonon spectrum and thermal properties from given force constants (11 atoms): 3 s on 4 vCPUs (AMD EPYC).", "phonopy, phonon density of states from given force constants (11 atoms): 2 s on 4 vCPUs (AMD EPYC).", "phonopy, phonon dispersion from given force constants (11 atoms): 2 s on 4 vCPUs (AMD EPYC).", "Together these used 1.9 vCPU-hours."]}}